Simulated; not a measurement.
{"formula": "Y2Ni3AuGe4", "space_group": "P-4m2", "property": "Bader charges", "method": {"name": "r²SCAN, with Bader's analysis of the density", "program": "our DFT code", "known_error": "In our tests on over 100 crystals, our DFT code's and VASP's mean charges of an element differed by 0.01 e in the median, and by about 0.3 e at most, in perchlorates, where our DFT code's match a calculation with all the electrons."}, "notes": ["Sites are numbered by element in the order of the structure's list, and are given only where an element's atoms differ by 0.05 e or more.", "A Bader charge is not an oxidation state: in a salt it's usually smaller, and in an alloy it also counts how the atoms share the space.", "Our own script averages the atoms' charges, and gives any maximum of the density on a bond between two like atoms of a non-metal or metalloid to those atoms.", "Electrons between the atoms, as in an electride, count as an atom's unless the density has a maximum there.", "The values leave out spin–orbit coupling."], "structure": {"cell": {"a": 4.116, "c": 9.805}, "sites": [["Y", "2g", 0, 0.5, 0.2576], ["Ni", "1a", 0, 0, 0], ["Ni", "2g", 0, 0.5, 0.6167], ["Au", "1b", 0.5, 0.5, 0], ["Ge", "1c", 0.5, 0.5, 0.5], ["Ge", "1d", 0, 0, 0.5], ["Ge", "2g", 0, 0.5, 0.8511]], "relaxed_in": "r²SCAN", "starting_structure": "a calculated one from the Alexandria database"}, "values": {"mean_charges_e": {"Y": 1.75, "Ni": -0.47, "Au": -0.93, "Ge": -0.29}, "charges_of_unlike_sites_e": {"Ni1": -0.18, "Ni2": -0.61, "Ge1": -0.25, "Ge2": -0.25, "Ge3": -0.33}, "mean_basin_volumes_Å3": {"Y": 15.2, "Ni": 14.5, "Au": 21.8, "Ge": 17.6}}, "ground_state": {"method": "r²SCAN", "program": "our DFT code", "energy_above_hull_meV_per_atom": 19, "magnetic_order": "none"}, "run_times": {"this_property": ["Our DFT code, r²SCAN single point with Bader charges (10 atoms, 576 k-points): 54 s on 4 vCPUs (AMD EPYC)."]}}